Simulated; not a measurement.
{"formula": "CaScCo4", "space_group": "F-43m", "property": "electric field gradients and quadrupole couplings", "method": {"name": "r²SCAN", "program": "dft", "known_error": "In our tests on 74 crystals, none a known magnet or with a U, 83 quadrupole couplings lay typically 10% from the measured ones, but small ones can be far off, and in four salts with nearly degenerate d orbitals Fe's Mössbauer splittings were mostly 1.6 to 3 times too large."}, "notes": ["The gradients are for atoms at rest. Vzz is the tensor's principal value of largest size. A coupling is the size of eQVzz/h, for the isotope's tabulated quadrupole moment Q (Stone, IAEA, INDC(NDS)-0833, 2021).", "The gradients are those of the magnetic state, whose order, uneven filling of the orbitals or slight distortion can give a site a gradient or an asymmetry that the structure's symmetry forbids. Where it makes a site's atoms differ, the largest is given. An NQR line leaves out the hyperfine field of that order, which would split it.", "The remaining notes are on the crystal's structure and ground state.", "r²SCAN puts the magnetic metals Cr, Fe and Co too low in energy beside many of their compounds, so one that has been made can seem unstable, most of all where that element is among its competing phases.", "r²SCAN can give a metal moments that are too large, or that the real one lacks, and can choose the wrong order."], "values": {"sites": {"Ca": {"Vzz_1e21_V_per_m2": 0.0}, "Sc": {"Vzz_1e21_V_per_m2": 0.0}, "Co": {"Vzz_1e21_V_per_m2": -2.63, "asymmetry": 0.0, "Vzz_axis": "along ⟨111⟩", "isotope": "59Co", "quadrupole_coupling_size_MHz": 26.7, "highest_NQR_line_MHz": 5.71}}}, "structure": {"cell": {"a": 7.045}, "sites": [["Ca", "4a", 0, 0, 0], ["Sc", "4c", 0.25, 0.25, 0.25], ["Co", "16e", 0.6241, 0.6241, 0.6241]], "relaxed_in": "r²SCAN", "starting_structure": "a calculated one from the Alexandria database"}, "ground_state": {"method": "r²SCAN", "program": "dft", "energy_above_hull_meV_per_atom": 127, "magnetic_order": "ferrimagnetic"}, "notes_on_the_results": {"notes": ["Among the atoms of Co, Vzz lies along 4 different directions.", "By Löwdin's projections, Co's d orbitals hold 7.80 electrons, and dxy + dx²−y² − (dxz + dyz)/2 − dz² is +0.15, with z along the axis of Vzz. These counts move charge from anions to cations, so they compare only between sites with like neighbours, and to about 0.03 electron. A positive imbalance makes Vzz more positive, but uneven p orbitals, which aren't counted, often outweigh it."]}, "run_times": {"this_property": ["r²SCAN single point with electric field gradients (6 atoms, 17×17×17 k-mesh, spin-polarised): 39 s on 16 vCPUs (Intel Xeon).", "r²SCAN single point with electric field gradients (6 atoms, 13×13×13 k-mesh, spin-polarised): 53 s on 4 vCPUs (AMD EPYC).", "r²SCAN single point (6 atoms, 1,024 k-points, spin-polarised): 40 s on 4 vCPUs (Intel Xeon).", "Together these used 17 vCPU-minutes."]}}